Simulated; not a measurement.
{"formula": "Ba2PbIrO6", "space_group": "C2/m", "property": "relaxed structure and formation energy", "method": {"name": "r²SCAN", "program": "dft", "known_error": "On oxides and halides in our tests, it missed measured formation enthalpies by 0.07 eV per atom and volumes by 1% on average. Its competing phases and elements may have used any of our builds. Put on one zero, their energies agreed within 0.13 meV per atom in nine of ten, but about one magnetic run in fifty ended in another state."}, "notes": ["A learned potential took the relaxation's first steps, and DFT finished it. No distortion of lower symmetry was looked for, except any that an order of spins or orbitals brings, so the crystal may be unstable against one.", "The values with spin–orbit coupling rest on a further run, with no atom moved and the spins started along c. All the others leave it out. In our tests on four compounds of Pb, formation energies lay 0.12 eV per atom below measured enthalpies on average without the coupling, and 0.03 below with it.", "The hull is built from a list of measured and predicted phases of these elements, in the same method. Most of those were relaxed by a learned potential and then loosely by DFT, which in a few left the potential's cell as it was.", "In our tests the cohesive energies of 22 transition metals missed by 0.4 eV per atom on average, and a compound carries its elements' errors in proportion.", "Without spin–orbit coupling, which lowers free atoms of Tl, Pb, Bi and Po, the cohesive energy is too high.", "A label such as O1 counts that element's sites, in the structure's order.", "The formation energy is relative to bcc Ba, fcc Pb, fcc Ir and O₂ molecules.", "Our list of phases has no other structure of this formula, so none was compared.", "Its gap is called direct or indirect in the zone of the magnetic cell, which is twice as large as the crystal's primitive cell and folds its bands.", "Its two gaps alone don't show whether spin–orbit coupling has inverted the bands.", "With spin–orbit coupling a gap in r²SCAN is usually too narrow, unless the bands are inverted, so it needn't be nearer the real one than the gap without.", "The magnetic orders were compared without spin–orbit coupling, which is strong on Ir, and can change which is lowest.", "r²SCAN can choose the wrong magnetic order, or give one to a crystal that really has none."], "caution": "Some of these results are doubtful; see the notes after them.", "values": {"formation_energy_eV_per_atom": -1.871, "energy_above_hull_meV_per_atom": 32, "cohesive_energy_eV_per_atom": 4.98, "band_gap_eV": 0.38, "gap_is_direct": false, "least_direct_gap_eV": 0.41, "density_g_per_cm3": 8.03, "volume_Å3_per_atom": 15.92, "magnetic_order": "antiferromagnetic", "kind_of_order_is_decided_in_this_method": true, "net_moment_μB_per_formula_unit": 0.0, "formation_energy_with_spin_orbit_eV_per_atom": -1.849, "band_gap_with_spin_orbit_eV": 0.25, "dimensions_of_bonding": 3, "is_polar": false, "nearest_neighbours_Å": {"Ir–O": 1.94, "Pb–O": 2.44, "Ba–O": 2.7}, "neighbours": {"Ba": "12 O at 2.70 to 3.52 Å [distorted BaO₁₂ cuboctahedron]", "Pb": "6 O (4 at 2.44 and 2 at 2.45 Å) [PbO₆ octahedron, angles 84 to 96°]", "Ir": "6 O at 1.94 Å [IrO₆ octahedron]", "O1": "1 Ir at 1.94 Å, 1 Pb at 2.45 Å and 3 Ba (1 at 2.70 and 2 at 3.05 Å)", "O2": "1 Ir at 1.94 Å, 1 Pb at 2.44 Å (Ir–O–Pb 160°) and 4 Ba (2 at 2.74 to 2.81 and 2 at 3.24 to 3.44 Å)"}, "shortest_distances_of_other_pairs_Å": {"Ba–Ir": 3.67, "Ba–Pb": 3.71}, "lowest_mixture_of_other_formulas": [{"formula": "Ba2IrO5", "space_group": "Pnma", "share_of_atoms": 0.8, "formation_energy_eV_per_atom": -2.066, "structure_is_from": "Alexandria"}, {"formula": "PbO", "space_group": "P4/nmm", "share_of_atoms": 0.2, "formation_energy_eV_per_atom": -1.248, "structure_is_from": "the Materials Project"}], "energy_above_that_mixture_meV_per_atom": 32}, "structure": {"cell": {"a": 10.423, "b": 6.004, "c": 6.185, "beta": 124.68}, "sites": [["Ba", "4i", 0.2459, 0, 0.7393], ["Pb", "2a", 0, 0, 0], ["Ir", "2d", 0, 0.5, 0.5], ["O", "4i", 0.2816, 0, 0.2068], ["O", "8j", 0.0432, 0.2726, 0.327]], "relaxed_in": "r²SCAN", "before_relaxation": {"source": "a calculated one, made by putting other elements into a structure from the Materials Project or the Crystallography Open Database and relaxing it with the learned potential PET-OMat", "space_group": "C2/m", "cell": {"a": 10.523, "b": 6.073, "c": 6.254, "beta": 124.98}, "sites": [["Ba", "4i", 0.2457, 0, 0.7393], ["Pb", "2a", 0, 0, 0], ["Ir", "2d", 0, 0.5, 0.5], ["O", "4i", 0.2807, 0, 0.2034], ["O", "8j", 0.0434, 0.2723, 0.3263]]}}, "notes_on_the_results": {"notes": ["Through its 12 O, Ba shares faces with 6 Ba, 4 Pb and 4 Ir, and corners with 12 Ba. Through its 6 O, Pb shares faces with 8 Ba, and corners with 6 Ir. Through its 6 O, Ir shares faces with 8 Ba, and corners with 6 Pb.", "Without a U, the gap in r²SCAN of a compound with moments on an open d shell can be several times too narrow."]}, "run_times": {"relaxation_and_ground_state": ["r²SCAN single point, 5 runs (10 atoms): from 13 s (5×5×5 k-mesh, light settings) to 22 s (128 k-points, spin-polarised, light settings) on 4 vCPUs (Intel Xeon), summing to 95 s.", "r²SCAN single point, 8 runs (spin-polarised): from 4 s (20 atoms, 64 k-points, light settings) to 20 s (20 atoms, 108 k-points) on 16 vCPUs, summing to 81 s.", "r²SCAN relaxation (10 atoms, 240 k-points, spin-polarised, 6 steps): 24 s on 16 vCPUs (Intel Xeon).", "r²SCAN single point with band energies, 3 runs (20 atoms, spin-polarised): from 8 s (36 k-points, bands at 12 k-points) to 33 s (108 k-points, bands at 35 k-points) on 16 vCPUs, summing to 74 s.", "r²SCAN+SOC single point with band energies, 2 runs (20 atoms, 36 k-points): 15 s (with a search for the band edges over many further k-points) and 45 s (bands at 12 k-points) on 16 vCPUs.", "Together these used 70 vCPU-minutes."]}}